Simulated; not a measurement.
{"series": "Pb on In in InGaZnO₄", "what_changes": "the dopant's concentration, and with it the shape of its ordered array", "about": "These values are gathered from the members' own records, and the series may have further members that aren't given here. A pair of members is compared in the methods that have both. The methods disagree on it if two put it in opposite orders, each by more than any stated margin, and it's otherwise too close to tell if one is within that margin. Signs are counted likewise. A percentage is null where the mean size is within the margin. Agreement between methods doesn't show that they're right.", "quantities": [{"quantity": "free electrons for each dopant, with holes negative", "methods_and_checks": ["Plane-wave PAW calculations in VASP 6.6.1 (our patched build) of ordered supercells with the undoped lattice, on r²SCAN's structures (with rVV10 in a layered host), with no spin–orbit coupling. Our own script unfolds their bands onto the host's."], "members": [{"member": "6.25% of the In sites (7.7×10²⁰ cm⁻³)", "note": "In r²SCAN, TASK and LAK it has a moment. In r²SCAN and LAK its carriers are neither clearly free nor clearly bound. In r²SCAN, TASK and LAK a band edge isn't well defined.", "TASK": 0.0}, {"member": "11.1% of the In sites (1.4×10²¹ cm⁻³)", "note": "In HSE06, r²SCAN, TASK and LAK it has a moment. In r²SCAN and LAK its carriers are neither clearly free nor clearly bound. In HSE06, r²SCAN, TASK and LAK a band edge isn't well defined.", "HSE06": 0.0, "TASK": 0.0}, {"member": "25% of the In sites (3.1×10²¹ cm⁻³)", "note": "In HSE06, TASK and LAK it has a moment. In HSE06, r²SCAN, TASK and LAK its carriers are neither clearly free nor clearly bound. In HSE06, r²SCAN, TASK and LAK a band edge isn't well defined."}]}, {"quantity": "the gap between the cell's own filled and empty bands, at the undoped lattice, in eV", "methods_and_checks": ["Plane-wave PAW calculations in VASP 6.6.1 (our patched build) of ordered supercells with the undoped lattice, on r²SCAN's structures (with rVV10 in a layered host), with no spin–orbit coupling. Our own script unfolds their bands onto the host's. It's over the k-points that were run, and counts the dopant's own bands. It's negative where they overlap, and isn't given where the carriers are clearly free or a band is partly filled. "], "members": [{"member": "6.25% of the In sites (7.7×10²⁰ cm⁻³)", "note": "In r²SCAN, TASK and LAK it has a moment. In r²SCAN and LAK its carriers are neither clearly free nor clearly bound. In r²SCAN, TASK and LAK a band edge isn't well defined.", "r²SCAN": -0.08, "TASK": 0.393, "LAK": 0.19}, {"member": "11.1% of the In sites (1.4×10²¹ cm⁻³)", "note": "In HSE06, r²SCAN, TASK and LAK it has a moment. In r²SCAN and LAK its carriers are neither clearly free nor clearly bound. In HSE06, r²SCAN, TASK and LAK a band edge isn't well defined.", "HSE06": 0.465, "r²SCAN": -0.255, "TASK": 0.223, "LAK": 0.011}, {"member": "25% of the In sites (3.1×10²¹ cm⁻³)", "note": "In HSE06, TASK and LAK it has a moment. In HSE06, r²SCAN, TASK and LAK its carriers are neither clearly free nor clearly bound. In HSE06, r²SCAN, TASK and LAK a band edge isn't well defined.", "HSE06": -0.314}], "agreement": {"margin": 0.01, "all methods": {"on_each_member's_sign": {"agree": 0, "disagree": 2}, "on_each_pair's_order": {"agree": 1, "disagree": 0}}, "TASK against r²SCAN": {"on_each_member's_sign": {"agree": 0, "disagree": 2}, "on_each_pair's_order": {"agree": 1, "disagree": 0}, "mean_difference": 0.476, "mean_absolute_difference_as_percent_of_the_mean_size": 283.9, "mean_absolute_difference_in_changes_between_members_as_percent_of_their_mean_size": 2.9}, "LAK against r²SCAN": {"on_each_member's_sign": {"agree": 0, "disagree": 2}, "on_each_pair's_order": {"agree": 1, "disagree": 0}, "mean_difference": 0.268, "mean_absolute_difference_as_percent_of_the_mean_size": 160.0, "mean_absolute_difference_in_changes_between_members_as_percent_of_their_mean_size": 2.3}}}, {"quantity": "the lattice's mean linear strain over the dopants' density, in Å³", "methods_and_checks": ["r²SCAN in VASP 6.6.1 (our patched build): the stress of an ordered supercell, relaxed at the undoped lattice, over the host's stiffness. Against measured lattices, for 17 dopants in Si, Ge, diamond, GaAs, GaSb and two oxides, the median error in the strain over the dopants' density was 0.25 Å³, or 9%, with every sign right, which passed our check. In those oxides, Nb's in SrTiO₃ was 1% too large, and Sn's in In₂O₃ 37% too small. It has no layered host."], "members": [{"member": "6.25% of the In sites (7.7×10²⁰ cm⁻³)", "note": "In r²SCAN, TASK and LAK it has a moment. In r²SCAN and LAK its carriers are neither clearly free nor clearly bound. In r²SCAN, TASK and LAK a band edge isn't well defined.", "r²SCAN": 2.43}, {"member": "11.1% of the In sites (1.4×10²¹ cm⁻³)", "note": "In HSE06, r²SCAN, TASK and LAK it has a moment. In r²SCAN and LAK its carriers are neither clearly free nor clearly bound. In HSE06, r²SCAN, TASK and LAK a band edge isn't well defined.", "r²SCAN": 2.45}, {"member": "25% of the In sites (3.1×10²¹ cm⁻³)", "note": "In HSE06, TASK and LAK it has a moment. In HSE06, r²SCAN, TASK and LAK its carriers are neither clearly free nor clearly bound. In HSE06, r²SCAN, TASK and LAK a band edge isn't well defined.", "r²SCAN": 2.44}]}]}